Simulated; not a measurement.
{"formula": "C17H15BrO4", "space_group": "Pc", "property": "electric field gradients and quadrupole couplings", "method": {"name": "r²SCAN+rVV10", "program": "dft", "known_error": "In our tests on 74 crystals, 83 quadrupole couplings of various elements lay typically 10% from the measured ones, and within 25% four times in five, though small ones can be far off."}, "notes": ["The gradients are for atoms at rest. Vzz is the tensor's principal value of largest size. A coupling is the size of eQVzz/h, for the isotope's tabulated quadrupole moment Q (Stone, IAEA, INDC(NDS)-0833, 2021). A site's number counts its element's sites in the structure's order.", "Our tests had no ²H. Where water or a CH₃, NH₃ or NH₄ group turns, a measured coupling is an average, and can be far smaller.", "The remaining notes are on the crystal's structure and ground state.", "In a crystal of molecules, the gap in r²SCAN+rVV10 was typically 35 to 45% narrower than by G₀W₀ in our tests."], "caution": "Some of these results are doubtful; see the notes after them.", "values": {"sites": {"C1": {"Vzz_1e21_V_per_m2": 3.51, "asymmetry": 0.15}, "C2": {"Vzz_1e21_V_per_m2": -3.8, "asymmetry": 0.69}, "C3": {"Vzz_1e21_V_per_m2": 3.25, "asymmetry": 0.06}, "C4": {"Vzz_1e21_V_per_m2": 1.88, "asymmetry": 0.97}, "C5": {"Vzz_1e21_V_per_m2": 3.68, "asymmetry": 0.04}, "C6": {"Vzz_1e21_V_per_m2": 3.49, "asymmetry": 0.12}, "C7": {"Vzz_1e21_V_per_m2": 2.85, "asymmetry": 0.18}, "C8": {"Vzz_1e21_V_per_m2": 0.86, "asymmetry": 0.56}, "C9": {"Vzz_1e21_V_per_m2": 3.62, "asymmetry": 0.3}, "C10": {"Vzz_1e21_V_per_m2": -4.18, "asymmetry": 0.81}, "C11": {"Vzz_1e21_V_per_m2": 1.34, "asymmetry": 0.25}, "C12": {"Vzz_1e21_V_per_m2": 0.75, "asymmetry": 0.21}, "C13": {"Vzz_1e21_V_per_m2": -2.77, "asymmetry": 0.98}, "C14": {"Vzz_1e21_V_per_m2": -3.19, "asymmetry": 0.25}, "C15": {"Vzz_1e21_V_per_m2": 3.29, "asymmetry": 0.73}, "C16": {"Vzz_1e21_V_per_m2": 2.19, "asymmetry": 0.18}, "C17": {"Vzz_1e21_V_per_m2": 2.64, "asymmetry": 0.24}, "H1": {"Vzz_1e21_V_per_m2": 2.83, "asymmetry": 0.06, "isotope": "2H", "quadrupole_coupling_size_MHz": 0.195, "highest_NQR_line_MHz": 0.15}, "H2": {"Vzz_1e21_V_per_m2": 2.92, "asymmetry": 0.07, "isotope": "2H", "quadrupole_coupling_size_MHz": 0.202, "highest_NQR_line_MHz": 0.155}, "H3": {"Vzz_1e21_V_per_m2": 2.82, "asymmetry": 0.05, "isotope": "2H", "quadrupole_coupling_size_MHz": 0.195, "highest_NQR_line_MHz": 0.149}, "H4": {"Vzz_1e21_V_per_m2": 2.78, "asymmetry": 0.03, "isotope": "2H", "quadrupole_coupling_size_MHz": 0.192, "highest_NQR_line_MHz": 0.146}, "H5": {"Vzz_1e21_V_per_m2": 2.86, "asymmetry": 0.07, "isotope": "2H", "quadrupole_coupling_size_MHz": 0.198, "highest_NQR_line_MHz": 0.152}, "H6": {"Vzz_1e21_V_per_m2": 2.7, "asymmetry": 0.07, "isotope": "2H", "quadrupole_coupling_size_MHz": 0.186, "highest_NQR_line_MHz": 0.143}, "H7": {"Vzz_1e21_V_per_m2": 2.85, "asymmetry": 0.03, "isotope": "2H", "quadrupole_coupling_size_MHz": 0.197, "highest_NQR_line_MHz": 0.149}, "H8": {"Vzz_1e21_V_per_m2": 2.74, "asymmetry": 0.03, "isotope": "2H", "quadrupole_coupling_size_MHz": 0.189, "highest_NQR_line_MHz": 0.143}, "H9": {"Vzz_1e21_V_per_m2": 2.6, "asymmetry": 0.06, "isotope": "2H", "quadrupole_coupling_size_MHz": 0.179, "highest_NQR_line_MHz": 0.137}, "H10": {"Vzz_1e21_V_per_m2": 2.8, "asymmetry": 0.03, "isotope": "2H", "quadrupole_coupling_size_MHz": 0.193, "highest_NQR_line_MHz": 0.147}, "H11": {"Vzz_1e21_V_per_m2": 2.81, "asymmetry": 0.03, "isotope": "2H", "quadrupole_coupling_size_MHz": 0.194, "highest_NQR_line_MHz": 0.147}, "H12": {"Vzz_1e21_V_per_m2": 2.79, "asymmetry": 0.04, "isotope": "2H", "quadrupole_coupling_size_MHz": 0.192, "highest_NQR_line_MHz": 0.146}, "H13": {"Vzz_1e21_V_per_m2": 2.81, "asymmetry": 0.03, "isotope": "2H", "quadrupole_coupling_size_MHz": 0.194, "highest_NQR_line_MHz": 0.147}, "H14": {"Vzz_1e21_V_per_m2": 2.81, "asymmetry": 0.05, "isotope": "2H", "quadrupole_coupling_size_MHz": 0.194, "highest_NQR_line_MHz": 0.148}, "H15": {"Vzz_1e21_V_per_m2": 2.93, "asymmetry": 0.06, "isotope": "2H", "quadrupole_coupling_size_MHz": 0.203, "highest_NQR_line_MHz": 0.155}, "O1": {"Vzz_1e21_V_per_m2": -14.5, "asymmetry": 0.02, "isotope": "17O", "quadrupole_coupling_size_MHz": 9.0, "highest_NQR_line_MHz": 2.7}, "O2": {"Vzz_1e21_V_per_m2": -18.2, "asymmetry": 0.95, "isotope": "17O", "quadrupole_coupling_size_MHz": 11.3, "highest_NQR_line_MHz": 3.01}, "O3": {"Vzz_1e21_V_per_m2": 16.5, "asymmetry": 0.83, "isotope": "17O", "quadrupole_coupling_size_MHz": 10.2, "highest_NQR_line_MHz": 2.78}, "O4": {"Vzz_1e21_V_per_m2": 16.5, "asymmetry": 0.5, "isotope": "17O", "quadrupole_coupling_size_MHz": 10.2, "highest_NQR_line_MHz": 2.94}, "Br": {"Vzz_1e21_V_per_m2": 76.3, "asymmetry": 0.11, "Vzz_axis": "towards a neighbouring C", "isotope": "79Br", "quadrupole_coupling_size_MHz": 569, "highest_NQR_line_MHz": 285}}}, "structure": {"cell": {"a": 7.903, "b": 6.391, "c": 15.902, "beta": 114.22}, "sites": [["C", "2a", 0, 0.0015, 0], ["C", "2a", 0.0226, 0.0314, 0.1622], ["C", "2a", 0.0487, 0.1014, 0.4363], ["C", "2a", 0.0666, 0.0721, 0.5907], ["C", "2a", 0.1623, 0.2775, 0.4622], ["C", "2a", 0.1817, 0.248, 0.6167], ["C", "2a", 0.2278, 0.3517, 0.5524], ["C", "2a", 0.4577, 0.2677, 0.9195], ["C", "2a", 0.4575, 0.2918, 0.2719], ["C", "2a", 0.5433, 0.4452, 0.8881], ["C", "2a", 0.6274, 0.3518, 0.258], ["C", "2a", 0.649, 0.4002, 0.464], ["C", "2a", 0.6919, 0.2372, 0.2025], ["C", "2a", 0.7259, 0.4688, 0.8013], ["C", "2a", 0.8467, 0.3001, 0.1889], ["C", "2a", 0.882, 0.4057, 0.7884], ["C", "2a", 0.9414, 0.4791, 0.232], ["H", "2a", -0.0008, 0.047, 0.3658], ["H", "2a", 0.0639, 0.4746, 0.7226], ["H", "2a", 0.1995, 0.3547, 0.4115], ["H", "2a", 0.239, 0.2984, 0.688], ["H", "2a", 0.3182, 0.4875, 0.5732], ["H", "2a", 0.3417, 0.2611, 0.2057], ["H", "2a", 0.3704, 0.3287, 0.9521], ["H", "2a", 0.3722, 0.1718, 0.8606], ["H", "2a", 0.4799, 0.1479, 0.3129], ["H", "2a", 0.5668, 0.1725, 0.9697], ["H", "2a", 0.553, 0.3184, 0.4861], ["H", "2a", 0.7232, 0.2851, 0.4414], ["H", "2a", 0.7506, 0.4839, 0.5227], ["H", "2a", 0.9109, 0.1378, 0.9794], ["H", "2a", 0.9562, 0.2665, 0.8224], ["O", "2a", 0.0861, 0.0164, 0.7428], ["O", "2a", 0.3985, 0.459, 0.3126], ["O", "2a", 0.6717, 0.3478, 0.856], ["O", "2a", 0.9005, 0.1932, 0.1276], ["Br", "2a", 0.5646, 0.0091, 0.6452]], "relaxed_in": "r²SCAN+rVV10", "starting_structure": "a measured one from the Crystallography Open Database"}, "ground_state": {"method": "r²SCAN+rVV10", "program": "dft", "energy_above_hull_meV_per_atom": 222, "magnetic_order": "none"}, "notes_on_the_results": {"notes": ["Among the atoms of Br, Vzz lies along 2 different directions.", "By Löwdin's projections, Br's p orbital along the axis of Vzz holds 1.19 electrons, and the two across it 1.94 each on average. These counts move charge from anions to cations, so they compare only between sites with like neighbours, and to about 0.03 electron. In our tests such counts followed large changes of a gradient, but not always those of about 10%.", "Where the asymmetry is near 1, Vzz's sign and axis say little.", "The remaining notes are on the crystal's structure and ground state.", "Its volume ends 5% smaller than in the measured structure from which it began. The calculation leaves out thermal and zero-point expansion."]}, "run_times": {"this_property": ["r²SCAN+rVV10 single point with electric field gradients (74 atoms, 60 k-points): 34 s on 16 vCPUs (Intel Xeon).", "r²SCAN+rVV10 single point (74 atoms, 60 k-points): 97 s on 16 vCPUs (Intel Xeon).", "Together these used 35 vCPU-minutes."]}}